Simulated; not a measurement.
{"defect": "N in place of O", "place": "1.0 Å into the amorphous InGaZn₄O₇ from interface 1, amorphous InGaZn₄O₇ under amorphous Al₂O₃", "stack": "amorphous Al₂O₃ on amorphous InGaZn₄O₇", "series": ["N on the O site in a stack of amorphous Al₂O₃ on amorphous InGaZn₄O₇, by its depth at interface 1, amorphous InGaZn₄O₇ under amorphous Al₂O₃"], "model": "The clean cell has 273 atoms and is 11.0 × 11.0 Å in the plane. It repeats 14 Å of amorphous InGaZn₄O₇ and 11 Å of amorphous Al₂O₃, with no vacuum. The periodic stack has 14 Å of amorphous InGaZn₄O₇ and 11 Å of amorphous Al₂O₃, with two abrupt interfaces and no hydrogen. Both glasses were melted and quenched together, with walls to keep their cations from mixing, on the learned potential NEP89, and then annealed on the learned potential PET-MAD, while a restraint kept the layers from polarising along the normal. This one was chosen from 10 that r²SCAN relaxed, by their energies, gaps, built-in fields and odd coordinations. r²SCAN aged it by keeping whichever of 490 local disturbances lowered it, and relaxed its atoms and its period at a fixed area. The disorder of so small a cell leaves a built-in field of about 0.6 V/nm in the amorphous Al₂O₃, in r²SCAN. It is one model of many possible local structures.", "method": "Plane-wave PAW DFT in our DFT code, with waves that fade out about a cutoff of 510 eV and end at 561, the one k-point (¼, ¼, ¼) and 0.01 eV of Gaussian smearing. The meta-GGA r²SCAN and the screened hybrid HSE06 each relaxed all the atoms, at a fixed lattice. The learned potential PET-MAD, which knows no charge, relaxed 50 starts near this site and proposed 12 forms. Rough neutral single points, and then the relaxed states' orbitals, suggested which charges could be stable with the Fermi level between about -0.1 and 4.1 eV on HSE06's scale below. No charge past ±4 was tried, nor past ±2 in a cell that differs from the clean one only by an O atom or an added H. This case is an exception, as its search went on to +5. r²SCAN relaxed the likeliest forms, and some that were built by rule, with the charge +5, +4, +3, +2, +1, 0 or −1. In each charge that it held, it also relaxed any new form among the lowest two that another learned potential found from those forms and 32 or more distortions. That search had two rounds, whose starts and forms are counted together, repeats included. The second had more and other distortions, and handed up to twice as many forms to r²SCAN. In the end, in the model of the images, one Gaussian and its dipole were replaced, unless that gave a lower energy, by three Gaussian charges of either sign, at the defect's centre and 4 Å above and below it, which add up to its own and are fitted to the far atoms' potential. The forms were then ranked again. HSE06 relaxed the lowest of them and further starts, with the charge +5, +4, +3, +2, +1, 0 or −1. Each charge's lowest state was then solved again, in every functional, with a free spin and a search for lower electronic states. A charge counts only if it stays at the defect. Its periodic images are removed by this study's own solution of Komsa and Pasquarello's model, with a Gaussian charge and a fitted dipole between layers of calculated permittivity, lined up at the far atoms. As a check, HSE06 relaxed each state again in a cell of twice the area, without that search. A layer's band edges are calculated apart, in the same functional on a k-mesh, and lined up by the potential at its inner atoms. They are the bulk material's, and lack a thin layer's confinement, though a monolayer's are those of the lone sheet. A crystal's have r²SCAN's shift from spin–orbit coupling, which nothing else has, and a glass's lie in the tails of its bands. No energy has vibrations or temperature.", "known_errors": "Against 10 measured levels of dangling bonds at Si and SiC under SiO₂, HSE06 was 0.58 eV off on average (28% of the gap). That failed our check, as it did no better between like cases than predicting no change. On Si its +1/0 levels were on average 0.31 eV too low (28%), and its 0/−1 levels 0.13 eV too high (12%). On SiC those of a C adatom over a second-layer C, which may not be the measured centre, were 2.01 eV too high (62%). Against 46 measured levels of main-group defects in bulk crystals, placed in the middle of such stacks' channels, HSE06 gave a value for 43, and was 0.13 eV off on average (7% of the gap). That missed our marks, but beat predicting no change between like cases. Against 24 measured levels of transition metals placed likewise, HSE06 was 0.18 eV off on average (13% of the gap). That passed our check. Against 9 measured levels in insulators, which are less surely assigned, HSE06 gave a value for 7, and was 0.54 eV off on average (8% of the insulator's calculated gap), mostly too low. That missed our marks, but beat predicting no change between like cases. Against 36 measured valence offsets at insulators, HSE06 was 0.73 eV off on average (36% of their size), mostly too low. That missed our marks, but beat predicting no change between like cases. HSE06's isotropic hyperfine couplings were a median of 22% from 9 measured ones. That missed our marks, but beat predicting no change between like cases. A 4×4 k-mesh moved r²SCAN's formation energies of seven defects by up to 0.03 eV (about 1%) in a stack on Si that is 12 Å wide, and a Si vacancy's by 0.18 eV (about 5%) in one of 11 Å. The search for forms had one round unless the method says two, and it can miss a lower one, above all in a glass. After one round, a harder search put some charge over 0.1 eV lower in r²SCAN in 18 of 70 random defects, by 0.55 eV on average (19% of those formation energies) and up to 1.3. After two, a third round did so in 8 of 50 others, by 0.47 eV on average (23% of those formation energies) and up to 1.0. A state with fewer than two unpaired electrons had our DFT code's light search for lower electronic states, and its standard one lowered none of 180 such states. In 139 defects, VASP's r²SCAN levels on the same structures differed by 0.02 eV on average (0.8% of the first layer's HSE06 gap).", "notes": ["In HSE06 these atoms have left their sites in the clean stack, by up to 3.2 Å: in charge +5, +4, +3, +2 and +1, Al185 and O203. The energies and levels of such a charge include that rearrangement.", "In HSE06's charge +5 and +4 the atoms that have moved or rebonded reach nearly or right across the cell, so that form may need its own periodic images. ", "A level within about 1 eV of an edge of amorphous InGaZn₄O₇ may be that of a carrier which the glass traps by itself, beside the defect.", "In HSE06 the valence band of amorphous Al₂O₃ reaches into the gap of amorphous InGaZn₄O₇, to 0.18 eV, so a level or a Fermi level under that lies in that band.", "In the cell of twice the area, the stack rearranged far from the defect in charge +3, +2 and +1, so that gives no check."], "conventions": "Edges, levels and orbitals count from each functional's own valence edge of amorphous InGaZn₄O₇, where that layer comes nearest to the defect. A formation energy has the Fermi level there, and exchanges atoms with N₂ molecules and O₂ molecules. Atoms keep their numbers in the clean stack. The near atoms' places count from the defect's centre, with z across the layers. Each is at its periodic image nearest that, so a bond may cross the cell's edge. An IAO charge is an atom's charge in our DFT code's intrinsic atomic orbitals. A distortion includes any shift of whole layers against each other, which so small a cell can exaggerate.", "the_site_in_the_clean_stack_in_HSE06": {"atoms": [{"atom": "O248", "bonds_angstrom": ["Al 1.891", "Ga 1.943", "Ga 1.949", "Zn 2.294"], "bond_angles_degrees": [83.5, 86.9, 90.1, 107.0, 111.4, 140.3], "iao_charge": -0.84}]}, "band_edges_eV": {"HSE06": {"amorphous InGaZn₄O₇": {"valence": 0.0, "conduction": 2.47}, "amorphous Al₂O₃": {"valence": 0.18, "conduction": 5.61}}, "HISS": {"amorphous InGaZn₄O₇": {"valence": 0.0, "conduction": 3.4}, "amorphous Al₂O₃": {"valence": 0.09, "conduction": 6.6}}, "TASK": {"amorphous InGaZn₄O₇": {"valence": 0.0, "conduction": 2.25}, "amorphous Al₂O₃": {"valence": 0.04, "conduction": 6.16}}, "r²SCAN": {"amorphous InGaZn₄O₇": {"valence": 0.0, "conduction": 1.32}, "amorphous Al₂O₃": {"valence": 0.12, "conduction": 4.5}}}, "lowest held charges as the Fermi level rises through the gap of amorphous InGaZn₄O₇": {"HSE06": ["+5", "+2", "0", "−1"], "HISS": ["+5", "+2", "0", "−1"], "TASK": ["+5", "0", "−1"], "r²SCAN": ["+5", "+2", "0", "−1"]}, "charge_transition_levels": [{"charges": "+5/+4", "eV": {"HSE06": 1.12, "HISS": 1.48, "TASK": 0.39, "r²SCAN": 0.24}, "against amorphous InGaZn₄O₇": {"in the gap": ["HSE06", "HISS", "TASK", "r²SCAN"]}, "in_HSE06": {"both_charges_can_be_the_lowest": false, "note": "The two charges differ in their bonds, so the distortion and any relaxation energy include that rebonding, which may have a barrier.", "from the edges of amorphous InGaZn₄O₇, eV": {"over_valence": 1.12, "under_conduction": 1.35}, "from the edges of amorphous Al₂O₃, eV": {"over_valence": 0.95, "under_conduction": 4.49}, "at the fixed atoms of charge +4": {"vertical_level_eV": -0.83, "relaxation_energy_eV": 1.96}}}, {"charges": "+5/+2", "eV": {"HSE06": 1.05, "HISS": 1.46, "TASK": 0.22, "r²SCAN": 0.13}, "against amorphous InGaZn₄O₇": {"in the gap": ["HSE06", "HISS", "TASK", "r²SCAN"]}, "in_HSE06": {"both_charges_can_be_the_lowest": true, "note": "The two charges differ in their bonds, so the distortion and any relaxation energy include that rebonding, which may have a barrier.", "from the edges of amorphous InGaZn₄O₇, eV": {"over_valence": 1.05, "under_conduction": 1.43}, "from the edges of amorphous Al₂O₃, eV": {"over_valence": 0.87, "under_conduction": 4.57}}}, {"charges": "+4/+3", "eV": {"HSE06": 1.36, "HISS": 1.84, "TASK": 0.09, "r²SCAN": 0.28}, "against amorphous InGaZn₄O₇": {"in the gap": ["HSE06", "HISS", "TASK", "r²SCAN"]}, "in_HSE06": {"both_charges_can_be_the_lowest": false, "note": "The two charges differ in their bonds, so the distortion and any relaxation energy include that rebonding, which may have a barrier.", "from the edges of amorphous InGaZn₄O₇, eV": {"over_valence": 1.36, "under_conduction": 1.12}, "from the edges of amorphous Al₂O₃, eV": {"over_valence": 1.18, "under_conduction": 4.26}}}, {"charges": "+3/+2", "eV": {"HSE06": 0.66, "HISS": 1.07, "TASK": 0.19, "r²SCAN": -0.12}, "against amorphous InGaZn₄O₇": {"in the gap": ["HSE06", "HISS", "TASK"], "under the valence edge": ["r²SCAN"]}, "in_HSE06": {"both_charges_can_be_the_lowest": false, "note": "The two charges differ in their bonds, so the distortion and any relaxation energy include that rebonding, which may have a barrier.", "from the edges of amorphous InGaZn₄O₇, eV": {"over_valence": 0.66, "under_conduction": 1.81}, "from the edges of amorphous Al₂O₃, eV": {"over_valence": 0.48, "under_conduction": 4.95}, "at the fixed atoms of charge +3": {"vertical_level_eV": 2.29, "relaxation_energy_eV": 1.63}, "at the fixed atoms of charge +2": {"vertical_level_eV": -0.76, "relaxation_energy_eV": 1.41}}}, {"charges": "+2/+1", "eV": {"HSE06": 1.34, "HISS": 1.86, "TASK": 0.64, "r²SCAN": 0.5}, "against amorphous InGaZn₄O₇": {"in the gap": ["HSE06", "HISS", "TASK", "r²SCAN"]}, "in_HSE06": {"both_charges_can_be_the_lowest": false, "note": "The two charges differ in their bonds, so the distortion and any relaxation energy include that rebonding, which may have a barrier.", "from the edges of amorphous InGaZn₄O₇, eV": {"over_valence": 1.34, "under_conduction": 1.13}, "from the edges of amorphous Al₂O₃, eV": {"over_valence": 1.17, "under_conduction": 4.27}, "at the fixed atoms of charge +1": {"relaxation_energy_eV": 1.71}}}, {"charges": "+2/0", "eV": {"HSE06": 1.25, "HISS": 1.73, "TASK": 0.13}, "against amorphous InGaZn₄O₇": {"in the gap": ["HSE06", "HISS", "TASK", "r²SCAN"]}, "in_HSE06": {"both_charges_can_be_the_lowest": true, "note": "The two charges differ in their bonds, so the distortion and any relaxation energy include that rebonding, which may have a barrier.", "from the edges of amorphous InGaZn₄O₇, eV": {"over_valence": 1.25, "under_conduction": 1.22}, "from the edges of amorphous Al₂O₃, eV": {"over_valence": 1.08, "under_conduction": 4.36}}}, {"charges": "+1/0", "eV": {"HSE06": 1.17, "HISS": 1.59, "TASK": -0.39, "r²SCAN": -0.04}, "against amorphous InGaZn₄O₇": {"in the gap": ["HSE06", "HISS"], "under the valence edge": ["TASK", "r²SCAN"]}, "in_HSE06": {"both_charges_can_be_the_lowest": false, "note": "The two charges differ in their bonds, so the distortion and any relaxation energy include that rebonding, which may have a barrier.", "from the edges of amorphous InGaZn₄O₇, eV": {"over_valence": 1.17, "under_conduction": 1.31}, "from the edges of amorphous Al₂O₃, eV": {"over_valence": 0.99, "under_conduction": 4.45}}}, {"charges": "0/−1", "eV": {"HSE06": 1.27, "HISS": 1.79, "TASK": 0.42, "r²SCAN": 0.57}, "against amorphous InGaZn₄O₇": {"in the gap": ["HSE06", "HISS", "TASK", "r²SCAN"]}, "in_HSE06": {"both_charges_can_be_the_lowest": true, "mass_weighted_distortion_angstrom_root_u": 4.4, "from the edges of amorphous InGaZn₄O₇, eV": {"over_valence": 1.27, "under_conduction": 1.2}, "from the edges of amorphous Al₂O₃, eV": {"over_valence": 1.1, "under_conduction": 4.34}, "at the fixed atoms of charge 0": {"vertical_level_eV": 2.5, "relaxation_energy_eV": 1.23}, "at the fixed atoms of charge −1": {"vertical_level_eV": 0.22, "relaxation_energy_eV": 1.05}, "eV in a cell of twice the area": 1.23}}], "U = E(q+1) + E(q−1) − 2E(q), in eV, by q": {"+4": {"r²SCAN": 0.04}, "+3": {"HSE06": -0.7, "HISS": -0.77, "TASK": 0.1, "r²SCAN": -0.39}, "+2": {"HSE06": 0.69, "HISS": 0.79, "TASK": 0.45, "r²SCAN": 0.62}, "+1": {"HSE06": -0.18, "TASK": -1.03, "r²SCAN": -0.55}, "0": {"HSE06": 0.11, "HISS": 0.2, "TASK": 0.81, "r²SCAN": 0.62}}, "charge_states": [{"charge": "+5", "formation_energy_eV": {"HSE06": -1.25, "HISS": -3.32, "r²SCAN": 3.38}, "in_HSE06": {"net_spin_moment_mu_B": 0, "atoms": [{"atom": "N274", "bonds_angstrom": {"O203": 1.229, "O114": 1.255}, "bond_angles_degrees": [115.2], "iao_charge": 0.38}, {"atom": "Ga9", "bonds_angstrom": {"O258": 1.784, "O247": 1.806, "O77": 1.838, "O237": 1.919}, "bond_angles_degrees": [87.9, 95.3, 111.7, 117.3, 122.0, 125.2], "iao_charge": 1.09, "iao_charge_in_the_clean_stack": 1.06}, {"atom": "O104", "bonds_angstrom": {"Al186": 1.742, "Ga4": 1.91, "Zn38": 1.913}, "bond_angles_degrees": [104.2, 116.7, 124.5], "iao_charge": -0.99, "iao_charge_in_the_clean_stack": -1.06}, {"atom": "In13", "bonds_angstrom": {"O271": 2.064, "O98": 2.096, "O86": 2.204, "O76": 2.234, "O131": 2.245}, "iao_charge": 1.06, "iao_charge_in_the_clean_stack": 1.06}, {"atom": "O112", "bonds_angstrom": {"Ga5": 1.896, "Zn51": 1.973, "Zn46": 2.055, "Zn64": 2.084}, "bond_angles_degrees": [85.5, 85.9, 106.5, 121.7, 123.4, 136.8], "iao_charge": -1.19, "iao_charge_in_the_clean_stack": -1.27}, {"atom": "Zn23", "bonds_angstrom": {"O138": 1.93, "O111": 2.021, "O74": 2.071, "O81": 2.083}, "bond_angles_degrees": [84.2, 92.3, 99.6, 109.4, 111.3, 150.0], "iao_charge": 1.5, "iao_charge_in_the_clean_stack": 1.51}, {"atom": "O122", "bonds_angstrom": {"Al185": 1.83, "Zn28": 2.041, "Zn61": 2.121, "In22": 2.282}, "bond_angles_degrees": [85.3, 92.8, 95.0, 110.4, 120.0, 151.7], "iao_charge": -1.13, "iao_charge_in_the_clean_stack": -1.24}, {"atom": "Zn24", "bonds_angstrom": {"O247": 1.905, "O255": 1.934, "O273": 2.101, "O237": 2.108}, "bond_angles_degrees": [80.1, 82.0, 91.8, 106.6, 159.6, 173.4], "iao_charge": 1.53, "iao_charge_in_the_clean_stack": 1.56}], "new_bonds_angstrom": {"Ga4–O104": 1.91, "Ga5–O112": 1.9, "Zn34–O143": 2.14, "Zn62–O219": 2.12, "O81–Al185": 2.08, "O114–N274": 1.25, "O122–Al185": 1.83, "Al180–O257": 1.82, "O203–N274": 1.23}, "broken_bonds_angstrom": {"Ga9–O104": 2.98, "In13–O112": 3.25, "Zn23–O122": 2.35, "Zn24–O104": 2.87, "Zn24–O203": 4.68, "Zn34–O203": 2.58, "Zn45–O118": 2.59, "Zn56–O121": 2.83, "Zn62–O114": 3.19, "Zn64–O219": 2.63, "O114–Al180": 2.83, "Al149–O257": 3.19, "Al168–O222": 3.13, "Al180–O239": 2.95}, "largest_move_of_a_host_atom_angstrom": {"within 5 Å": 2.73, "beyond": 0.94}, "localised_orbitals": [{"eV": 2.11, "spin": "both", "filling": 0.0, "share_on_the_near_atoms": 0.94, "largest_shares": {"N274": 0.47, "O203": 0.22, "O114": 0.19}}], "included_correction_for_periodic_images_eV": 1.72, "near_atoms_angstrom": {"O203": [0.0, -0.51, 0.15], "N274": [0.94, -0.46, 0.94], "Zn34": [-1.15, 1.75, 0.67], "Al185": [-0.71, -2.15, -0.62], "O114": [1.32, -1.57, 1.38], "O143": [-1.75, 1.67, -1.38], "O197": [-2.11, -1.35, -1.33], "O81": [1.11, -2.1, -1.62], "O215": [0.74, 2.46, 1.34], "Ga5": [-0.27, 1.48, -2.5], "O259": [1.05, 2.29, -1.53], "O77": [2.99, 0.96, -0.28], "Ga4": [2.42, 1.53, 1.41], "O116": [-1.45, -2.67, 1.01], "O74": [-0.03, -0.19, -3.29], "O115": [2.33, 2.84], "Al180": [-0.85, -2.83, 2.7], "Zn23": [-0.05, -2.26, -3.34], "O122": [-0.95, -3.64, -1.65], "O255": [-2.99, 2.75, 1.02], "O258": [3.97, -1.43, -0.98], "Zn24": [-4.24, 1.28, 1.0], "Ga9": [4.61, 0.09, -0.3], "Zn46": [1.28, 0.63, -4.52], "O112": [0.18, 2.32, -4.14], "In22": [-2.95, -2.96, -2.51], "Zn61": [-0.9, -4.93, 0.03], "O104": [4.15, 2.29, 1.66], "O237": [-4.88, 1.06, -0.99], "O111": [-1.87, -2.3, -4.22], "O273": [-4.31, 1.7, 3.06], "O247": [-5.43, -0.2, 1.2], "O138": [1.02, -2.94, -4.78], "Zn38": [4.09, 3.93, 0.68], "Zn28": [-5.24, -2.69], "Zn64": [1.51, 3.92, -4.22], "O76": [-0.3, -0.14, -6.19], "Zn51": [-1.06, 3.48, -5.14], "Al186": [5.01, 2.32, 3.17], "O98": [2.44, 1.03, -6.0], "In13": [0.8, 1.5, -7.22], "O86": [-0.89, 2.9, -6.97], "O131": [1.92, 3.33, -7.9], "O271": [-0.24, 0.87, -8.89]}}, "higher_forms_without_the_electronic_search": {"HSE06": [{"eV_higher": 1.32, "net_spin_moment_mu_B": 0, "new_bonds_angstrom": {"Ga4–N274": 2.11, "Ga5–O112": 1.86, "Zn34–O143": 2.01, "Zn40–O136": 2.27, "O87–Al192": 2.06, "O122–Al185": 1.78, "Al162–O250": 1.87, "O203–N274": 1.25, "O222–N274": 1.21}, "broken_bonds_angstrom": {"Ga9–O104": 2.55, "In13–O112": 3.21, "In15–O143": 2.53, "Zn23–O122": 2.46, "Zn24–O203": 5.01, "Zn34–O203": 3.78, "Zn34–O222": 2.6, "Zn56–O121": 2.8, "O101–Al149": 2.62, "Al144–O222": 3.82, "Al162–O222": 3.46, "Al168–O222": 3.96}}], "r²SCAN": [{"eV_higher": 1.29, "net_spin_moment_mu_B": 0, "new_bonds_angstrom": {"Ga4–N274": 2.11, "Ga5–O112": 1.87, "Zn34–O123": 2.23, "Zn34–O143": 2.06, "Zn52–O219": 2.22, "O87–Al192": 2.05, "O122–Al185": 1.78, "Al162–O250": 1.88, "O203–N274": 1.27, "O222–N274": 1.22}, "broken_bonds_angstrom": {"Ga9–O104": 2.48, "In13–O112": 3.17, "Zn23–O122": 2.42, "Zn24–O203": 5.06, "Zn34–O203": 3.86, "Zn34–O222": 2.71, "Zn52–O215": 2.73, "Zn56–O121": 2.84, "O101–Al149": 2.65, "Al144–O222": 3.89, "Al162–O222": 3.46, "Al168–O222": 4.02}}]}}, {"charge": "+4", "formation_energy_eV": {"HSE06": -0.12, "HISS": -1.84, "r²SCAN": 3.62}, "in_HSE06": {"net_spin_moment_mu_B": 1, "atoms": [{"atom": "N274", "bonds_angstrom": {"O114": 1.335, "O203": 1.34, "Ga4": 2.219}, "bond_angles_degrees": [111.6, 121.5, 126.5], "iao_charge": 0.14}, {"atom": "Ga9", "bonds_angstrom": {"O258": 1.784, "O247": 1.81, "O77": 1.832, "O237": 1.9}, "bond_angles_degrees": [88.9, 93.8, 110.0, 116.0, 124.9, 126.4], "iao_charge": 1.09, "iao_charge_in_the_clean_stack": 1.06}, {"atom": "O104", "bonds_angstrom": {"Al186": 1.735, "Zn38": 1.899, "Ga4": 1.963}, "bond_angles_degrees": [107.0, 114.0, 128.1], "iao_charge": -0.99, "iao_charge_in_the_clean_stack": -1.06}, {"atom": "In13", "bonds_angstrom": {"O271": 2.062, "O98": 2.092, "O86": 2.207, "O76": 2.222, "O131": 2.257}, "iao_charge": 1.06, "iao_charge_in_the_clean_stack": 1.06}, {"atom": "O112", "bonds_angstrom": {"Ga5": 1.901, "Zn51": 1.974, "Zn46": 2.061, "Zn64": 2.07}, "bond_angles_degrees": [85.1, 85.5, 108.1, 120.8, 121.3, 139.6], "iao_charge": -1.2, "iao_charge_in_the_clean_stack": -1.27}, {"atom": "Zn24", "bonds_angstrom": {"O247": 1.904, "O255": 1.918, "O237": 2.122, "O273": 2.13}, "bond_angles_degrees": [80.2, 82.4, 90.6, 106.6, 155.3, 173.0], "iao_charge": 1.53, "iao_charge_in_the_clean_stack": 1.56}, {"atom": "O203", "bonds_angstrom": {"N274": 1.34, "Al185": 1.89, "Zn34": 2.097}, "bond_angles_degrees": [103.0, 117.7, 137.3], "iao_charge": -0.55, "iao_charge_in_the_clean_stack": -1.16}, {"atom": "Zn34", "bonds_angstrom": {"O222": 1.941, "O215": 2.063, "O203": 2.097}, "bond_angles_degrees": [97.0, 98.3, 103.4], "iao_charge": 1.53, "iao_charge_in_the_clean_stack": 1.54}], "new_bonds_angstrom": {"Ga4–O104": 1.96, "Ga4–N274": 2.22, "Ga5–O112": 1.9, "Zn62–O219": 2.17, "O81–Al185": 2.09, "O114–N274": 1.34, "O122–Al185": 1.9, "Al180–O257": 1.86, "O203–N274": 1.34}, "broken_bonds_angstrom": {"Ga9–O104": 2.93, "In13–O112": 3.18, "Zn24–O104": 3.01, "Zn24–O203": 4.4, "Zn34–O255": 2.33, "Zn62–O114": 3.11, "Zn64–O219": 2.71, "O114–Al180": 2.65, "Al149–O257": 3.19, "Al168–O222": 3.16, "Al180–O239": 2.85}, "largest_move_of_a_host_atom_angstrom": {"within 5 Å": 2.55, "beyond": 0.86}, "hirshfeld_spins": {"N274": 0.59, "O114": 0.17, "O203": 0.15}, "hyperfine_couplings_MHz": [{"atom": "N274", "isotope": "N-14", "isotropic": 51.1, "principal_values": [8.6, 9.9, 134.7]}, {"atom": "O114", "isotope": "O-17", "isotropic": -29.4, "principal_values": [-90.5, 0.1, 2.3]}, {"atom": "O203", "isotope": "O-17", "isotropic": -16.4, "principal_values": [-67.3, 7.5, 10.5]}, {"atom": "Al185", "isotope": "Al-27", "isotropic": 14.4, "principal_values": [12.8, 13.0, 17.6]}], "localised_orbitals": [{"eV": 0.11, "spin": "up", "filling": 1.0, "share_on_the_near_atoms": 0.96, "largest_shares": {"N274": 0.46, "O114": 0.22, "O203": 0.19}}, {"eV": 3.9, "spin": "down", "filling": 0.0, "share_on_the_near_atoms": 0.73, "largest_shares": {"N274": 0.42, "O114": 0.12, "O203": 0.1}}], "included_correction_for_periodic_images_eV": 0.99, "near_atoms_angstrom": {"O203": [-0.14, -0.37, 0.22], "N274": [1.02, -0.4, 0.9], "Zn34": [-0.99, 1.46, 0.8], "Al185": [-0.72, -1.98, -0.59], "O114": [1.24, -1.59, 1.45], "O81": [1.12, -2.02, -1.59], "O197": [-2.15, -1.28, -1.34], "O215": [0.75, 2.43, 1.34], "O259": [1.02, 2.31, -1.55], "Ga5": [-0.27, 1.51, -2.56], "O143": [-1.86, 1.67, -1.64], "Ga4": [2.34, 1.34, 1.32], "O116": [-1.47, -2.66, 0.98], "O77": [3.05, 0.99, -0.38], "O222": [-1.63, 1.1, 2.6], "O74": [-0.04, -0.18, -3.33], "O115": [2.35, 0.31, 2.86], "Al180": [-0.78, -2.82, 2.64], "O255": [-2.94, 2.72, 1.01], "O258": [3.99, -1.4, -0.97], "Zn24": [-4.16, 1.25, 0.98], "Ga9": [4.66, 0.12, -0.33], "Zn46": [1.31, 0.61, -4.54], "O112": [0.22, 2.33, -4.21], "O104": [4.07, 2.21, 1.65], "O237": [-4.85, 1.08, -1.02], "O247": [-5.38, -0.2, 1.17], "O273": [-4.33, 1.7, 3.05], "Zn38": [4.06, 3.85, 0.68], "Zn64": [1.52, 3.94, -4.25], "O76": [-0.14, -6.21], "Al186": [4.97, 2.26, 3.13], "Zn51": [-1.04, 3.52, -5.16], "O98": [2.45, 1.04, -6.02], "In13": [0.8, 1.51, -7.22], "O86": [-0.89, 2.91, -6.98], "O131": [1.91, 3.36, -7.89], "O271": [-0.22, 0.88, -8.9]}}, "higher_forms_without_the_electronic_search": {"HSE06": [{"eV_higher": 1.09, "net_spin_moment_mu_B": 1, "new_bonds_angstrom": {"Ga4–N274": 1.95, "Ga5–O112": 1.87, "Zn34–O143": 2.02, "Zn40–O136": 2.29, "O87–Al192": 2.07, "O122–Al185": 1.82, "Al162–O250": 1.88, "O203–N274": 1.31, "O222–N274": 1.31}, "broken_bonds_angstrom": {"Ga9–O104": 2.61, "In13–O112": 3.21, "Zn23–O122": 2.35, "Zn24–O203": 5.23, "Zn34–O203": 3.53, "Zn56–O121": 2.6, "O101–Al149": 2.6, "Al144–O222": 3.88, "Al162–O222": 3.63, "Al168–O222": 4.03}}], "r²SCAN": [{"eV_higher": 1.23, "net_spin_moment_mu_B": 1, "new_bonds_angstrom": {"Ga4–N274": 1.95, "Ga5–O112": 1.87, "Zn24–O104": 2.01, "Zn34–O143": 2.04, "O87–Al192": 2.07, "O122–Al185": 1.83, "Al162–O250": 1.89, "O203–N274": 1.33, "O222–N274": 1.33}, "broken_bonds_angstrom": {"Ga9–O104": 2.58, "In13–O112": 3.17, "Zn24–O203": 5.23, "Zn34–O203": 3.55, "Zn56–O121": 2.51, "O101–Al149": 2.6, "Al144–O222": 3.88, "Al162–O222": 3.64, "Al168–O222": 4.04}}]}}, {"charge": "+3", "formation_energy_eV": {"HSE06": 1.23, "HISS": 0.0, "r²SCAN": 3.89}, "in_HSE06": {"net_spin_moment_mu_B": 2, "atoms": [{"atom": "N274", "bonds_angstrom": {"O203": 1.225, "Ga4": 2.08, "Zn34": 2.183}, "bond_angles_degrees": [94.2, 128.3, 130.6], "iao_charge": -0.14}, {"atom": "O203", "bonds_angstrom": {"N274": 1.225, "Al185": 1.86}, "bond_angles_degrees": [128.4], "iao_charge_in_the_clean_stack": -1.16}, {"atom": "Ga9", "bonds_angstrom": {"O247": 1.807, "O258": 1.809, "O77": 1.845, "O237": 1.916}, "bond_angles_degrees": [90.1, 94.2, 107.5, 114.5, 115.1, 136.6], "iao_charge": 1.08, "iao_charge_in_the_clean_stack": 1.06}, {"atom": "O104", "bonds_angstrom": {"Al186": 1.732, "Zn38": 1.866, "Zn24": 2.013}, "bond_angles_degrees": [94.3, 116.1, 132.3], "iao_charge": -1.14, "iao_charge_in_the_clean_stack": -1.06}, {"atom": "In13", "bonds_angstrom": {"O271": 2.069, "O98": 2.082, "O86": 2.2, "O76": 2.231, "O131": 2.238}, "iao_charge": 1.06, "iao_charge_in_the_clean_stack": 1.06}, {"atom": "O112", "bonds_angstrom": {"Ga5": 1.886, "Zn51": 1.971, "Zn46": 2.032, "Zn64": 2.149}, "bond_angles_degrees": [85.6, 86.2, 108.5, 119.6, 122.7, 136.9], "iao_charge": -1.19, "iao_charge_in_the_clean_stack": -1.27}, {"atom": "Zn24", "bonds_angstrom": {"O255": 1.957, "O247": 1.964, "O104": 2.013, "O273": 2.137, "O237": 2.169}, "iao_charge": 1.55, "iao_charge_in_the_clean_stack": 1.56}, {"atom": "Zn34", "bonds_angstrom": {"O255": 1.965, "O222": 2.016, "O215": 2.111, "N274": 2.183}, "bond_angles_degrees": [76.9, 83.9, 86.1, 88.1, 122.9, 157.8], "iao_charge": 1.53, "iao_charge_in_the_clean_stack": 1.54}], "new_bonds_angstrom": {"Ga4–N274": 2.08, "Ga5–O112": 1.89, "Zn34–N274": 2.18, "O122–Al185": 1.76, "O203–N274": 1.22}, "broken_bonds_angstrom": {"Ga9–O104": 2.61, "In13–O112": 3.25, "Zn24–O203": 5.04, "Zn34–O203": 3.1, "Zn43–O89": 2.6, "Zn56–O121": 2.54, "Al168–O222": 2.91}, "largest_move_of_a_host_atom_angstrom": {"within 5 Å": 3.03, "beyond": 0.93}, "hirshfeld_spins": {"N274": 1.05, "O203": 0.58}, "hyperfine_couplings_MHz": [{"atom": "O203", "isotope": "O-17", "isotropic": -34.8, "principal_values": [-71.7, -51.8, 18.9]}, {"atom": "Ga4", "isotope": "Ga-69", "isotropic": 49.0, "principal_values": [37.8, 39.3, 69.9]}, {"atom": "N274", "isotope": "N-14", "isotropic": 23.6, "principal_values": [-10.2, 32.3, 48.8]}, {"atom": "Al185", "isotope": "Al-27", "isotropic": 19.3, "principal_values": [16.2, 16.6, 25.1]}], "localised_orbitals": [{"eV": 1.71, "spin": "down", "filling": 0.0, "share_on_the_near_atoms": 0.94, "largest_shares": {"N274": 0.38, "O203": 0.27, "Zn34": 0.08, "Ga4": 0.07}}, {"eV": 2.86, "spin": "down", "filling": 0.0, "share_on_the_near_atoms": 0.85, "largest_shares": {"N274": 0.49, "O203": 0.2}}], "included_correction_for_periodic_images_eV": 0.79, "near_atoms_angstrom": {"N274": [0.07, 0.1, 0.41], "O203": [-0.02, -0.82, -0.4], "Zn34": [-1.27, 1.8, 0.7], "Ga4": [1.74, 1.11, 1.13], "Al185": [-1.29, -2.18, -0.45], "O259": [1.02, 2.28, -1.52], "O215": [0.6, 2.56, 1.29], "O114": [1.6, -1.97, 1.48], "O143": [-1.87, 1.7, -1.53], "Ga5": [-0.32, 1.53, -2.52], "O197": [-2.56, -1.34, -1.19], "O77": [2.95, 1.05, -0.22], "O222": [-1.49, 1.21, 2.61], "O74": [-0.04, -0.16, -3.28], "O116": [-1.44, -2.73, 1.21], "O81": [1.49, -2.36, -1.94], "O115": [2.25, 0.32, 2.68], "Al180": [0.15, -2.8, 2.16], "O255": [-2.97, 2.74, 1.01], "O258": [3.97, -1.3, -1.01], "Ga9": [4.58, 0.18, -0.15], "Zn24": [-4.34, 1.36, 1.01], "Zn46": [1.29, 0.72, -4.5], "O112": [0.19, 2.38, -4.13], "O237": [-5.0, 1.1, -1.04], "O247": [-5.28, -0.37, 1.13], "O273": [-4.19, 1.61, 3.13], "Zn38": [4.05, 3.75, 0.67], "O104": [4.89, 2.25, 1.4], "Zn64": [1.51, 4.08, -4.06], "O76": [-0.1, -6.16], "Zn51": [-1.03, 3.56, -5.14], "Al186": [5.13, 2.27, 3.12], "O98": [2.43, 1.03, -6.03], "In13": [0.8, 1.54, -7.21], "O86": [-0.89, 2.93, -6.96], "O131": [1.9, 3.37, -7.89], "O271": [-0.24, 0.87, -8.87]}}, "higher_forms_without_the_electronic_search": {"r²SCAN": [{"eV_higher": 0.22, "net_spin_moment_mu_B": 0, "new_bonds_angstrom": {"Ga4–O203": 1.99, "Ga5–O112": 1.88, "Zn24–O104": 2.0, "Zn34–N274": 2.05, "O81–Al185": 2.0, "O122–Al185": 1.89, "Al185–N274": 2.05, "O203–N274": 1.23}, "broken_bonds_angstrom": {"Ga9–O104": 2.75, "In13–O112": 3.19, "Zn24–O203": 5.45, "Zn34–O203": 2.74, "Al149–O257": 2.77, "Al168–O222": 2.89, "Al185–O203": 2.69}}, {"eV_higher": 0.3, "net_spin_moment_mu_B": 0, "new_bonds_angstrom": {"Ga4–N274": 2.03, "Ga5–O112": 1.88, "Zn34–N274": 2.02, "O122–Al185": 1.77, "O203–N274": 1.23}, "broken_bonds_angstrom": {"Ga9–O104": 2.6, "In13–O112": 3.21, "Zn24–O203": 5.02, "Zn34–O203": 3.04, "Al168–O222": 2.9}}, {"eV_higher": 0.39, "net_spin_moment_mu_B": 0, "new_bonds_angstrom": {"Ga4–O104": 1.91, "Ga5–N274": 2.03, "Zn34–O143": 2.17, "O122–Al185": 1.77, "Al185–N274": 1.94, "O203–N274": 1.23}, "broken_bonds_angstrom": {"Ga9–O104": 2.84, "Zn24–O203": 4.34, "Zn56–O121": 2.77, "Al168–O222": 3.04, "Al185–O203": 2.7}}, {"eV_higher": 0.64, "net_spin_moment_mu_B": 0, "new_bonds_angstrom": {"Ga4–O203": 2.03, "Ga5–N274": 2.04, "Zn34–O143": 2.05, "O122–Al185": 1.79, "Al185–N274": 1.96, "O203–N274": 1.26}, "broken_bonds_angstrom": {"In15–O143": 2.58, "Zn24–O203": 4.89, "Zn34–O203": 2.63, "Zn56–O121": 2.78, "Al168–O222": 2.94, "Al185–O203": 2.71}}, {"eV_higher": 1.41, "net_spin_moment_mu_B": 0, "new_bonds_angstrom": {"Ga4–O104": 1.98, "Ga4–N274": 2.22, "Ga5–O112": 1.9, "Zn34–O143": 2.2, "Zn62–O219": 2.13, "O81–Al185": 2.05, "O114–N274": 1.35, "O122–Al185": 1.89, "Al180–O257": 1.86, "O203–N274": 1.32}, "broken_bonds_angstrom": {"Ga9–O104": 2.95, "In13–O112": 3.19, "Zn24–O203": 4.45, "Zn56–O121": 2.49, "Zn62–O114": 3.15, "Zn64–O219": 2.74, "O114–Al180": 2.64, "Al149–O257": 3.17, "Al168–O222": 3.14, "Al180–O239": 2.82}}, {"eV_higher": 1.95, "net_spin_moment_mu_B": 0, "new_bonds_angstrom": {"Ga4–N274": 1.95, "Ga5–O112": 1.94, "In14–O81": 2.44, "Zn24–O104": 2.0, "Zn34–O143": 2.05, "O87–Al192": 2.1, "Al162–O250": 1.89, "Al185–O222": 1.81, "O203–N274": 1.39, "O222–N274": 1.58}, "broken_bonds_angstrom": {"Ga9–O104": 2.61, "In13–O112": 3.26, "Zn24–O203": 5.32, "Zn34–O203": 3.66, "Zn64–O90": 2.81, "Al144–O222": 3.93, "Al162–O222": 3.68, "Al168–O222": 4.04}}]}}, {"charge": "+2", "formation_energy_eV": {"HSE06": 1.89, "HISS": 1.07, "r²SCAN": 3.77}, "in_HSE06": {"net_spin_moment_mu_B": 1, "atoms": [{"atom": "N274", "bonds_angstrom": {"O203": 1.308, "Ga4": 1.928, "Zn34": 1.965}, "bond_angles_degrees": [100.0, 120.7, 139.3], "iao_charge": -0.43}, {"atom": "O203", "bonds_angstrom": {"N274": 1.308, "Al185": 1.774}, "bond_angles_degrees": [123.8], "iao_charge": -0.44, "iao_charge_in_the_clean_stack": -1.16}, {"atom": "Ga9", "bonds_angstrom": {"O247": 1.811, "O258": 1.816, "O77": 1.84, "O237": 1.911}, "bond_angles_degrees": [90.4, 94.9, 107.4, 114.1, 115.2, 136.0], "iao_charge": 1.08, "iao_charge_in_the_clean_stack": 1.06}, {"atom": "O104", "bonds_angstrom": {"Al186": 1.729, "Zn38": 1.858, "Zn24": 1.998}, "bond_angles_degrees": [95.7, 116.5, 136.2], "iao_charge": -1.14, "iao_charge_in_the_clean_stack": -1.06}, {"atom": "In13", "bonds_angstrom": {"O271": 2.071, "O98": 2.083, "O86": 2.201, "O76": 2.223, "O131": 2.235}, "iao_charge": 1.06, "iao_charge_in_the_clean_stack": 1.06}, {"atom": "O112", "bonds_angstrom": {"Ga5": 1.902, "Zn51": 1.978, "Zn46": 2.028, "Zn64": 2.084}, "bond_angles_degrees": [86.0, 86.5, 109.0, 114.1, 122.5, 139.4], "iao_charge": -1.2, "iao_charge_in_the_clean_stack": -1.27}, {"atom": "Zn24", "bonds_angstrom": {"O255": 1.959, "O247": 1.968, "O104": 1.998, "O273": 2.169, "O237": 2.173}, "iao_charge": 1.54, "iao_charge_in_the_clean_stack": 1.56}, {"atom": "Zn34", "bonds_angstrom": {"N274": 1.965, "O222": 1.976, "O255": 1.985, "O215": 2.188}, "bond_angles_degrees": [78.3, 85.4, 85.8, 101.2, 115.6, 165.2], "iao_charge": 1.49, "iao_charge_in_the_clean_stack": 1.54}], "new_bonds_angstrom": {"Ga4–N274": 1.93, "Ga5–O112": 1.9, "Zn34–N274": 1.96, "O122–Al185": 1.8, "O203–N274": 1.31}, "broken_bonds_angstrom": {"Ga9–O104": 2.63, "In13–O112": 3.2, "Zn24–O203": 5.13, "Zn34–O203": 3.08, "Zn43–O89": 2.65, "Zn64–O90": 2.67, "Al168–O222": 2.84}, "largest_move_of_a_host_atom_angstrom": {"within 5 Å": 3.13, "beyond": 0.45}, "hirshfeld_spins": {"N274": 0.6, "O203": 0.27}, "hyperfine_couplings_MHz": [{"atom": "Ga4", "isotope": "Ga-69", "isotropic": -132.0, "principal_values": [-139.6, -133.1, -123.4]}, {"atom": "O203", "isotope": "O-17", "isotropic": -36.2, "principal_values": [-131.6, 10.4, 12.7]}, {"atom": "N274", "isotope": "N-14", "isotropic": 35.1, "principal_values": [-2.6, 0.7, 107.3]}, {"atom": "Zn34", "isotope": "Zn-67", "isotropic": -37.1, "principal_values": [-39.8, -36.7, -34.8]}], "localised_orbitals": [{"eV": -0.4, "spin": "up", "filling": 1.0, "share_on_the_near_atoms": 0.88, "largest_shares": {"N274": 0.32, "Zn34": 0.07, "O222": 0.06}}, {"eV": -0.27, "spin": "up", "filling": 1.0, "share_on_the_near_atoms": 0.95, "largest_shares": {"N274": 0.47, "O203": 0.33}}, {"eV": -0.11, "spin": "down", "filling": 1.0, "share_on_the_near_atoms": 0.92, "largest_shares": {"N274": 0.33, "O203": 0.28, "Zn34": 0.08, "Ga4": 0.06}}, {"eV": 3.44, "spin": "down", "filling": 0.0, "share_on_the_near_atoms": 0.73, "largest_shares": {"N274": 0.42, "O203": 0.18}}], "included_correction_for_periodic_images_eV": 0.34, "near_atoms_angstrom": {"N274": [0.03, 0.19, 0.31], "O203": [0.08, -0.94, -0.35], "Ga4": [1.63, 0.96, 1.06], "Zn34": [-1.27, 1.58, 0.8], "Al185": [-1.27, -2.08, -0.44], "O215": [0.62, 2.55, 1.31], "Ga5": [-0.34, 1.51, -2.55], "O259": [1.0, 2.34, -1.6], "O114": [1.64, -2.0, 1.52], "O197": [-2.59, -1.3, -1.18], "O77": [2.97, 1.1, -0.21], "O143": [-2.0, 1.7, -1.82], "O74": [-0.03, -0.18, -3.3], "O116": [-1.45, -2.73, 1.2], "O222": [-1.45, 1.25, 2.74], "O115": [2.27, 0.32, 2.68], "Al180": [0.15, -2.79, 2.15], "O81": [1.56, -2.47, -2.05], "O255": [-2.9, 2.7, 1.0], "O258": [3.94, -1.28, -1.0], "Ga9": [4.57, 0.2, -0.16], "Zn24": [-4.31, 1.35, 0.98], "Zn46": [1.31, 0.7, -4.51], "O112": [0.17, 2.35, -4.17], "O237": [-5.0, 1.1, -1.06], "O247": [-5.29, 1.13], "O273": [-4.16, 1.61, 3.13], "Zn38": [4.02, 3.71, 0.67], "O104": [4.97, 2.29, 1.39], "Zn64": [1.43, 4.0, -3.92], "O76": [-0.11, -6.18], "Zn51": [-1.03, 3.58, -5.16], "Al186": [5.17, 2.29, 3.11], "O98": [2.44, 1.02, -6.04], "In13": [0.79, 1.54, -7.21], "O86": [-0.9, 2.93, -6.97], "O131": [1.89, 3.37, -7.88], "O271": [-0.24, 0.88, -8.87]}}, "higher_forms_without_the_electronic_search": {"r²SCAN": [{"eV_higher": 0.18, "net_spin_moment_mu_B": 1, "new_bonds_angstrom": {"Ga4–N274": 1.96, "Ga5–N274": 1.98, "Zn34–O143": 2.2, "Zn34–N274": 2.35, "O122–Al185": 1.79, "O203–N274": 1.31}, "broken_bonds_angstrom": {"Zn24–O203": 4.68, "Zn34–O203": 2.96, "Al168–O222": 2.91}}, {"net_spin_moment_mu_B": 1, "new_bonds_angstrom": {"Ga4–O203": 1.94, "Ga5–N274": 1.96, "Zn34–O143": 2.2, "O122–Al185": 1.8, "Al185–N274": 1.91, "O203–N274": 1.36}, "broken_bonds_angstrom": {"Zn24–O203": 4.55, "Zn56–O121": 2.53, "Al168–O222": 2.89, "Al185–O203": 2.75}}, {"eV_higher": 0.44, "net_spin_moment_mu_B": 1, "new_bonds_angstrom": {"Ga4–O203": 1.85, "Ga5–O112": 1.91, "Zn24–O104": 1.98, "Zn34–N274": 1.97, "O81–Al185": 2.09, "O122–Al185": 1.95, "Al185–N274": 1.94, "O203–N274": 1.34}, "broken_bonds_angstrom": {"Ga9–O104": 2.77, "In13–O112": 3.16, "Zn24–O203": 5.5, "Zn34–O203": 2.75, "Al149–O257": 2.67, "Al168–O222": 2.83, "Al185–O203": 2.71}}, {"eV_higher": 0.61, "net_spin_moment_mu_B": 1, "new_bonds_angstrom": {"Ga4–N274": 1.95, "Ga5–O203": 2.13, "Zn24–O104": 2.0, "Zn34–N274": 1.96, "O122–Al185": 1.8, "O203–N274": 1.37}, "broken_bonds_angstrom": {"Ga9–O104": 2.63, "Zn24–O203": 5.05, "Zn34–O203": 3.03, "Al168–O222": 2.85}}]}}, {"charge": "+1", "formation_energy_eV": {"HSE06": 3.23, "HISS": 2.93, "r²SCAN": 4.28}, "in_HSE06": {"net_spin_moment_mu_B": 0, "atoms": [{"atom": "N274", "bonds_angstrom": {"O203": 1.422, "Ga4": 1.929, "Ga5": 1.929, "Zn34": 1.998}, "bond_angles_degrees": [94.8, 95.1, 101.8, 114.5, 118.1, 132.6], "iao_charge": -0.65}, {"atom": "Ga9", "bonds_angstrom": {"O258": 1.819, "O247": 1.821, "O77": 1.846, "O237": 1.906}, "bond_angles_degrees": [90.2, 96.4, 106.0, 113.7, 115.1, 136.3], "iao_charge": 1.07, "iao_charge_in_the_clean_stack": 1.06}, {"atom": "O104", "bonds_angstrom": {"Al186": 1.725, "Zn38": 1.861, "Zn24": 1.999}, "bond_angles_degrees": [96.2, 116.3, 136.1], "iao_charge": -1.14, "iao_charge_in_the_clean_stack": -1.06}, {"atom": "Zn24", "bonds_angstrom": {"O255": 1.953, "O247": 1.973, "O104": 1.999, "O237": 2.153, "O273": 2.197}, "iao_charge": 1.54, "iao_charge_in_the_clean_stack": 1.56}, {"atom": "O203", "bonds_angstrom": {"N274": 1.422, "Al185": 1.718}, "bond_angles_degrees": [125.3], "iao_charge": -0.61, "iao_charge_in_the_clean_stack": -1.16}, {"atom": "Zn34", "bonds_angstrom": {"O222": 1.922, "N274": 1.998, "O255": 2.026, "O215": 2.187}, "bond_angles_degrees": [78.6, 85.3, 89.1, 112.6, 116.8, 156.2], "iao_charge": 1.49, "iao_charge_in_the_clean_stack": 1.54}, {"atom": "Al168", "bonds_angstrom": {"O70": 1.742, "O228": 1.764, "O215": 1.803, "O252": 1.823}, "bond_angles_degrees": [88.8, 97.6, 103.0, 103.8, 118.0, 145.3], "iao_charge": 1.32, "iao_charge_in_the_clean_stack": 1.29}, {"atom": "O222", "bonds_angstrom": {"Al162": 1.733, "Al144": 1.862, "Zn34": 1.922}, "bond_angles_degrees": [95.2, 129.0, 135.8], "iao_charge": -1.03, "iao_charge_in_the_clean_stack": -0.95}], "new_bonds_angstrom": {"Ga4–N274": 1.93, "Ga5–N274": 1.93, "Zn34–N274": 2.0, "Zn40–O136": 2.28, "O122–Al185": 1.81, "O203–N274": 1.42}, "broken_bonds_angstrom": {"Ga9–O104": 2.62, "Zn24–O203": 5.19, "Zn34–O203": 3.14, "Al168–O222": 2.86}, "largest_move_of_a_host_atom_angstrom": {"within 5 Å": 3.17, "beyond": 0.31}, "localised_orbitals": [{"eV": -0.24, "spin": "both", "filling": 1.0, "share_on_the_near_atoms": 0.87, "largest_shares": {"O203": 0.33, "O143": 0.06}}, {"eV": 0.2, "spin": "both", "filling": 1.0, "share_on_the_near_atoms": 0.92, "largest_shares": {"N274": 0.34, "O203": 0.33, "Zn34": 0.07}}], "included_correction_for_periodic_images_eV": 0.11, "near_atoms_angstrom": {"N274": [0.06, 0.28, -0.03], "O203": [0.07, -1.11, -0.31], "Ga4": [1.57, 0.92, 0.99], "Ga5": [1.03, -1.79], "Zn34": [-1.27, 1.46, 0.89], "Al185": [-1.31, -2.13, -0.4], "O215": [0.59, 2.54, 1.26], "O114": [1.66, -2.03, 1.54], "O143": [-2.0, 1.61, -1.77], "O197": [-2.61, -1.31, -1.14], "O77": [2.94, 1.13, -0.24], "O259": [0.99, 2.45, -1.85], "O74": [0.02, -0.11, -3.22], "O222": [-1.48, 1.23, 2.78], "O116": [-1.49, -2.78, 1.25], "O115": [2.2, 0.31, 2.64], "Al180": [0.14, -2.79, 2.12], "O81": [1.6, -2.52, -2.11], "Al162": [-0.88, 0.11, 3.97], "O255": [-2.9, 2.66, 1.03], "O258": [3.92, -1.3, -1.0], "Al168": [0.44, 3.36, 2.86], "Ga9": [4.53, 0.2, -0.17], "Zn24": [-4.33, 1.33, 0.96], "Al144": [-2.65, 2.65, 3.0], "O252": [1.81, 2.65, 3.82], "O228": [-1.25, 3.87, 2.9], "O237": [-5.03, 1.08, -1.06], "O247": [-5.33, -0.37, 1.13], "O273": [-4.18, 1.59, 3.14], "Zn38": [4.0, 3.69, 0.66], "O104": [4.96, 2.27, 1.38], "O70": [1.16, 4.93, 3.05], "Al186": [5.15, 2.26, 3.09]}}, "higher_forms_without_the_electronic_search": {"r²SCAN": [{"eV_higher": 0.08, "net_spin_moment_mu_B": 0, "new_bonds_angstrom": {"Ga4–N274": 1.93, "Ga5–N274": 1.93, "Zn34–N274": 1.99, "O122–Al185": 1.82, "O203–N274": 1.42}, "broken_bonds_angstrom": {"Ga9–O104": 2.47, "Zn24–O203": 4.6, "Zn34–O203": 2.81, "Al168–O222": 2.82}}, {"eV_higher": 0.4, "net_spin_moment_mu_B": 0, "new_bonds_angstrom": {"Ga4–O203": 1.85, "Ga5–N274": 1.92, "Zn34–N274": 1.94, "O122–Al185": 1.83, "Al185–N274": 1.88, "O203–N274": 1.47}, "broken_bonds_angstrom": {"Ga9–O104": 2.64, "Zn24–O203": 5.25, "Zn28–O122": 3.06, "Zn34–O203": 2.73, "Al168–O222": 2.83, "Al185–O203": 2.51}}, {"eV_higher": 0.55, "net_spin_moment_mu_B": 0, "new_bonds_angstrom": {"Ga4–N274": 1.97, "Ga5–N274": 1.97, "O122–Al185": 2.0, "Al185–N274": 1.99, "O203–N274": 1.54}, "broken_bonds_angstrom": {"Zn24–O203": 3.52}}, {"eV_higher": 0.98, "net_spin_moment_mu_B": 0, "new_bonds_angstrom": {"Ga4–O104": 1.88, "Ga5–N274": 1.93, "Zn34–N274": 1.91, "Al185–N274": 1.87}, "broken_bonds_angstrom": {"Ga9–O104": 2.83, "Zn34–O255": 2.91}}]}}, {"charge": "0", "formation_energy_eV": {"HSE06": 4.4, "HISS": 4.52, "r²SCAN": 4.24}, "in_HSE06": {"net_spin_moment_mu_B": 1, "atoms": [{"atom": "N274", "bonds_angstrom": {"Al185": 1.932, "Ga4": 1.959, "Ga5": 1.974, "Zn34": 2.323}, "bond_angles_degrees": [84.7, 85.0, 88.5, 106.2, 110.3, 141.7], "iao_charge": -0.74}], "new_bonds_angstrom": {"Ga4–N274": 1.96, "Ga5–N274": 1.97, "Zn34–N274": 2.32, "Al185–N274": 1.93}, "largest_move_of_a_host_atom_angstrom": {"within 5 Å": 0.16, "beyond": 0.09}, "hirshfeld_spins": {"N274": 0.65, "O203": 0.14}, "hyperfine_couplings_MHz": [{"atom": "Ga5", "isotope": "Ga-69", "isotropic": -99.5, "principal_values": [-103.0, -99.9, -95.6]}, {"atom": "N274", "isotope": "N-14", "isotropic": 25.3, "principal_values": [-10.3, -9.5, 95.7]}, {"atom": "Zn34", "isotope": "Zn-67", "isotropic": -67.0, "principal_values": [-76.5, -64.9, -59.6]}, {"atom": "O203", "isotope": "O-17", "isotropic": -17.3, "principal_values": [-68.1, 7.8, 8.3]}], "localised_orbitals": [{"eV": 2.09, "spin": "down", "filling": 0.0, "share_on_the_near_atoms": 0.95, "largest_shares": {"N274": 0.57, "O203": 0.13}}], "included_correction_for_periodic_images_eV": 0.0, "near_atoms_angstrom": {"N274": [0.0, 0.0, 0.0], "Al185": [-1.56, -1.11], "Ga4": [1.48, 0.82, 0.98], "Ga5": [-0.25, 0.89, -1.75], "Zn34": [-1.3, 1.67, 0.96], "O203": [-2.42, 0.11, 1.09], "O215": [0.53, 2.49, 1.2], "O197": [-2.25, -1.32, -1.31], "O114": [1.58, -1.98, 1.5], "O143": [-1.96, 1.59, -1.71], "O81": [1.46, -2.09, -1.68], "O77": [2.85, 1.09], "O259": [0.96, 2.33, -1.81], "O116": [-1.45, -2.62, 1.22], "O74": [0.02, -0.17, -3.23], "O115": [2.18, 0.3, 2.64], "Al180": [0.13, -2.83, 2.12]}}, "change of HSE06's formation energy in a cell of twice the area, eV": 0.0, "higher_forms_without_the_electronic_search": {"r²SCAN": [{"eV_higher": 0.65, "net_spin_moment_mu_B": 1, "new_bonds_angstrom": {"Ga4–O104": 1.88, "Ga5–N274": 1.88, "Zn34–N274": 1.9, "Al185–N274": 1.87}, "broken_bonds_angstrom": {"Ga9–O104": 2.86, "Zn34–O255": 2.78}}, {"eV_higher": 0.88, "net_spin_moment_mu_B": 1, "new_bonds_angstrom": {"Ga4–N274": 1.9, "Ga5–N274": 1.9, "Zn34–N274": 1.93, "O94–Al185": 1.95}, "broken_bonds_angstrom": {"Ga9–O104": 2.78, "Zn34–O215": 2.67}}]}}, {"charge": "−1", "formation_energy_eV": {"HSE06": 5.67, "HISS": 6.31, "r²SCAN": 4.81}, "in_HSE06": {"net_spin_moment_mu_B": 0, "atoms": [{"atom": "N274", "bonds_angstrom": {"Ga5": 1.899, "Al185": 1.902, "Ga4": 1.903, "Zn34": 2.055}, "bond_angles_degrees": [84.1, 91.2, 95.2, 106.9, 110.4, 142.6], "iao_charge": -1.09}], "new_bonds_angstrom": {"Ga4–N274": 1.9, "Ga5–N274": 1.9, "Zn34–N274": 2.05, "Al185–N274": 1.9}, "largest_move_of_a_host_atom_angstrom": {"within 5 Å": 0.22, "beyond": 0.19}, "localised_orbitals": [{"eV": 0.72, "spin": "both", "filling": 1.0, "share_on_the_near_atoms": 0.91, "largest_shares": {"O203": 0.27, "Zn34": 0.11, "O215": 0.07}}], "included_correction_for_periodic_images_eV": 0.1, "near_atoms_angstrom": {"N274": [-0.11, 0.11, 0.07], "Ga5": [0.85, -1.67], "Ga4": [1.42, 0.82, 0.95], "Al185": [-1.59, -1.05, 0.31], "Zn34": [-1.32, 1.51, 0.97], "O203": [-2.64, -0.03, 1.22], "O197": [-2.26, -1.31, -1.29], "O215": [0.66, 2.56, 1.25], "O114": [1.62, -2.0, 1.49], "O77": [2.85, 1.1], "O259": [0.95, 2.32, -1.83], "O143": [-2.0, 1.56, -1.83], "O74": [0.03, -0.19, -3.2], "O116": [-1.42, -2.63, 1.2], "O81": [1.55, -2.3, -1.84], "O115": [2.17, 0.3, 2.63], "Al180": [0.15, -2.83, 2.09]}}, "change of HSE06's formation energy in a cell of twice the area, eV": -0.04, "higher_forms_without_the_electronic_search": {"r²SCAN": [{"eV_higher": 1.49, "net_spin_moment_mu_B": 0, "new_bonds_angstrom": {"Ga4–O104": 1.89, "Ga5–N274": 1.83, "Zn34–N274": 1.87, "Al185–N274": 1.84}, "broken_bonds_angstrom": {"Ga9–O104": 2.86, "Zn34–O255": 2.84}}]}}], "agreement_of_the_functionals": {"formation_energies_of_one_sign": "4 of 7"}, "run_times": ["r²SCAN relaxation in our DFT code, 37 runs (273 atoms): 41 to 947 s each on 16 vCPUs (AMD EPYC, Intel Xeon).", "search of the defect's forms with the learned potential PET-MAD, 2 runs (273 atoms): 188 to 273 s each on 16 vCPUs (AMD EPYC).", "r²SCAN single point with a search for lower states in our DFT code, 9 runs (273 atoms): 156 to 994 s each on 16 vCPUs (AMD EPYC).", "r²SCAN rough single points on the proposed forms in our DFT code, 2 runs (273 atoms): 61 to 184 s each on 16 vCPUs (AMD EPYC).", "relaxations with a learned potential, and not DFT, 9 runs (273 atoms): 7 to 18 s each on one shared H100.", "r²SCAN relaxation in our DFT code, 5 runs (273 atoms): 21 to 29 s each on one H100.", "r²SCAN single point with a search for lower states in our DFT code, 4 runs (273 atoms): 13 to 20 s each on one H100.", "HSE06 relaxation in our DFT code (273 atoms): 400 s on 16 vCPUs (AMD EPYC).", "HSE06 single point with a search for lower states in our DFT code (273 atoms): 607 s on 32 vCPUs (AMD EPYC).", "HSE06 relaxation in our DFT code, 16 runs (273 to 546 atoms): 19 to 154 s each on one H100.", "HSE06 relaxation in our DFT code, 2 runs (273 to 546 atoms): 30 to 33 s each on one H200.", "HSE06 single point with a search for lower states in our DFT code, 13 runs (273 atoms): 40 to 229 s each on one H100.", "HSE06 single point with a search for lower states in our DFT code, 2 runs (273 atoms): 40 to 45 s each on one H200.", "HISS single point with a search for lower states in our DFT code, 6 runs (273 atoms): 54 to 137 s each on one H100.", "HISS single point with a search for lower states in our DFT code (273 atoms): 625 s on 32 vCPUs (AMD EPYC).", "HISS single point with a search for lower states in our DFT code (273 atoms): 100 s on one H200.", "TASK single point with a search for lower states in our DFT code, 2 runs (273 atoms): 13 to 15 s each on one H100.", "TASK single point with a search for lower states in our DFT code, 6 runs (273 atoms): 135 to 745 s each on 16 vCPUs (AMD EPYC, Intel Xeon)."]}